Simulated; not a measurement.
{"formula": "K3AgO2", "space_group": "Pnnm", "property": "effective masses", "method": {"name": "r²SCAN without spin–orbit coupling or phonons, as the bare bands' conductivity masses, averaged over each edge's carriers at 300 K", "program": "The DFT code and BoltzTraP2 26.3.1", "known_error": "We have no test on bands as narrow as its holes', whose masses depend strongly on the functional, and whose real carriers often hop as small polarons, while in our tests the electrons' masses of 12 semiconductors were 8% off HSE06's."}, "notes": ["A carrier's mass is the harmonic mean over directions.", "The distance to the next band is the least at one k-point, among the states within 0.1 eV of the edge.", "Coordinates of k are in the reciprocal axes of the conventional cell.", "The remaining notes are on the crystal's structure and ground state.", "r²SCAN puts Cu's and Ag's filled d levels too high, so such a compound's gap is typically 0.8 to 1.5 eV too narrow, and can close."], "caution": "Some of these results are doubtful; see the notes after them.", "values": {"electron_mass_mₑ": 0.97, "electron_masses_by_direction_mₑ": {"along b": 0.81, "along a": 1.1, "along c": 1.1}, "electron_density_of_states_mass_mₑ": 0.95, "effective_density_of_conduction_states_at_300_K_per_cm3": 2.3e+19, "conduction_bottom_at": "Γ", "distance_to_the_next_conduction_band_eV": 0.51, "hole_mass_mₑ": 16, "hole_masses_by_direction_mₑ": {"along a": 13, "along b": 14, "along c": 23}, "hole_density_of_states_mass_mₑ": 23, "effective_density_of_valence_states_at_300_K_per_cm3": 2.8e+21, "valence_top_at": "near k = (0.33, 0, 0)", "distance_to_the_next_valence_band_eV": 0.0}, "structure": {"cell": {"a": 5.812, "b": 11.007, "c": 4.161}, "sites": [["K", "2a", 0, 0, 0], ["K", "4g", 0.3765, 0.2439, 0], ["Ag", "2c", 0, 0.5, 0], ["O", "4g", 0.2603, 0.6218, 0]], "relaxed_in": "r²SCAN", "starting_structure": "a calculated one from the Alexandria database"}, "ground_state": {"method": "r²SCAN", "program": "dft", "energy_above_hull_meV_per_atom": 15, "magnetic_order": "none"}, "notes_on_the_results": {"notes": ["HSE06 puts the valence top at zone-boundary point k = (0.5, 0, 0.5), so the holes' masses may differ from these.", "The remaining notes are on the crystal's structure and ground state.", "The crystal lies 15 meV per atom above another structure of this formula, one from the Materials Project in space group P2_12_12_1."]}, "run_times": {"this_property": ["r²SCAN single point with band energies, 2 runs (12 atoms, 32 k-points): 18 s (bands at 33 k-points) and 22 s (bands at 46 k-points) on 4 vCPUs (Intel Xeon).", "r²SCAN single point with band energies, 4 runs (12 atoms, 32 k-points): from 8 s (bands at 251 k-points) to 20 s (bands at 320 k-points) on 16 vCPUs, summing to 50 s.", "BoltzTraP2, band interpolation and Boltzmann transport (12 atoms, 6 bands, 513 irreducible k-points): 13 s on 4 vCPUs (AMD EPYC).", "Together these used 17 vCPU-minutes."]}}